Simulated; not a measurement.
{"formula": "Na2BaGdF8", "space_group": "I-4m2", "property": "magnetic ground state among collinear orders", "method": {"name": "r²SCAN", "program": "dft", "known_error": "On compounds whose moments are Gd's in our tests, it told rightly whether a magnet has a net moment or is an antiferromagnet in 74 of 88, and gave a net moment to 14 of the 68 antiferromagnets. Its competing phases and elements may have used any of our builds. Put on one zero, their energies agreed within 0.13 meV per atom in nine of ten, but about one magnetic run in fifty ended in another state."}, "notes": ["The moments are spins alone, and a site's is that within a sphere whose radius is about 0.4 of its atom's shortest bond.", "The polarisation is averaged over about 0.1 eV.", "Without a U, r²SCAN can turn an insulating oxide or halide with moments into a metal.", "r²SCAN can choose the wrong magnetic order in a metal."], "caution": "Some of these results are doubtful; see the notes after them.", "values": {"magnetic_order": "ferromagnetic", "kind_of_order_is_decided_in_this_method": true, "net_moment_μB_per_formula_unit": 6.0, "magnetisation_T": 0.38, "site_moments_μB": {"Gd": 6.75, "F": -0.11}, "spin_polarisation_at_fermi_level_percent": 100, "whole_band_gap_of_the_insulating_spin_eV": 5.8, "list_of_orders": [{"order": "parallel spins", "energy_meV_per_magnetic_atom": 0}, {"order": "spins opposed in none of the Gd–Gd pairs at 5.61 Å and half at 7.04 Å", "energy_meV_per_magnetic_atom": 9.3}, {"order": "spins opposed in none of the Gd–Gd pairs at 5.61 Å and all at 7.04 Å", "energy_meV_per_magnetic_atom": 20}, {"order": "spins opposed in half of the Gd–Gd pairs at 5.61 Å and half at 7.04 Å", "energy_meV_per_magnetic_atom": 26}, {"order": "spins opposed in all of the Gd–Gd pairs at 5.61 Å and half at 7.04 Å", "energy_meV_per_magnetic_atom": 49}]}, "structure": {"cell": {"a": 5.611, "c": 11.624}, "sites": [["Na", "2a", 0, 0, 0], ["Na", "2c", 0, 0.5, 0.25], ["Ba", "2b", 0, 0, 0.5], ["Gd", "2d", 0, 0.5, 0.75], ["F", "16j", 0.2275, 0.2547, 0.8644]], "relaxed_in": "r²SCAN", "starting_structure": "a calculated one from the Alexandria database"}, "ground_state": {"method": "r²SCAN", "program": "dft", "energy_above_hull_meV_per_atom": 94}, "notes_on_the_results": {"notes": ["By their coarse meshes of k-points, the list's energies can be several meV off.", "This is the lowest state found from seven collinear starts. The list's distances and energies, per Gd, are from rougher runs with fewer k-points, on the structure relaxed from parallel spins. With the two compared states relaxed and with the full k-points, the best other state of short period (spins opposed in none of the pairs at 5.61 Å and all at 7.04 Å) lies 18.2 meV per Gd higher. An order that turns over less often, as with two layers up and two down, or unevenly, as with one spin in four, lies closer to parallel spins, at +7.0 meV per Gd with the full k-points, but isn't counted as the best other state.", "The ground state's Fermi level lies about 0.2 eV below a gap of about 5.4 eV, with 1 hole between them for every 12 atoms. It is a half-metal, with its gap in the minority spin."]}}